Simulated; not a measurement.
{"material": "amorphous Al₀.₇Y₀.₃O₁.₅ on GaN", "family": "amorphous insulators on GaN and silicon carbide", "design": {"channel": "GaN", "host": "Al", "guest": "Y", "share": 0.3, "nitrogen": 0}, "what": "one cell of amorphous Al₀.₇Y₀.₃O₁.₅", "formula": "Al32Y14O69", "method": "Quenched from the melt with the learned potential PET-MAD, which also gave the vibrations, and relaxed with its cell in r²SCAN (our DFT code). The gap with vibrations is from one snapshot, so its difference from the gap at rest is noisy. A gap is at Γ. It passes over one filled level for every 20 anions, and up to as many empty ones that are spread over fewer than ten atoms. Our DFT code is version 0.2.0, and VASP is version 6.6.1, in our patched build r10. PET-MAD gives forces in two ways, as the gradient of its energy and by a quicker direct prediction, which needn't agree with it. This cell was quenched with the gradient, and the glasses in the method's own check against measurements with the direct forces. The optical permittivity is from r²SCAN in VASP.", "check_against_measurements": {"summary": "Barriers for holes were compared with 18 photoemission values from three groups, mostly of simple oxides on GaN. A change of insulator within one group's values was 0.63 eV off, against 1.03 eV for predicting no change, but among the metal oxides alone it was hardly better than predicting no change. Barriers for electrons failed the same check (1.6 eV off, no better than no change), and oxynitrides, the interface's own dipole and the other properties are unchecked.", "properties": {"barrier for holes": {"bar": "missed, with an error in a change of 0.63 eV, where 0.5 was allowed and predicting no change gives 1.03", "least_change_taken_as_resolved": "0.65 eV"}}, "failed": {"barrier for electrons": "an error in a change of 1.63 eV, against a bar of 0.50 and 1.60 for predicting no change"}}, "known_limit": "Against 12 measured cases on GaN and SiC, ten of this method's conduction edges were within about 0.8 eV, as often high as low. MgO's was about 3 eV too low, and that of an oxide of Al and Ti 1.5 eV too high. So a change in the barrier for electrons between insulators was no better than predicting none.", "caveats": ["By our own rule, a cell is partly crystallised if its cations' strongest Bragg peak is over half a perfect crystal's. Glassy ones have 0.15 to 0.4 of it, and some lie between.", "The hybrid's gaps of these glasses can miss those of real films by about 2 eV either way. Silica's is 9.9 eV against a measured 8.9 (Afanas'ev and Stesmans, 2000), and MgO's barriers on GaN are 2.3 eV for holes and 0.1 for electrons, against a measured 1.2 and 2.8 (Supardan and colleagues, 2019)."], "quench_ps": 13.8, "partly_crystallised": false, "density_g_cm3": 3.549, "optical_permittivity_zz": 2.945, "gap_ev": {"r2scan": 4.309, "hse06": 5.331, "dielectric_dependent_pbe0": 6.909, "dielectric_dependent_pbe0_with_vibrations": 6.603}, "cations": {"Al": {"anions_around": 4.188, "median_bond_angstrom": 1.779}, "Y": {"anions_around": 6.571, "median_bond_angstrom": 2.322}}, "largest_force_left_ev_angstrom": 0.036, "structure_from_learned_potential": {"lattice_angstrom": [[11.437, 0.0, 0.0], [0.0, 11.437, 0.0], [0.0, 0.0, 11.437]], "sites_fractional": [["Al", 0.7478, 0.3161, 0.8481], ["O", 0.3628, 0.8633, 0.5238], ["O", 0.5785, 0.9701, 0.2342], ["O", 0.2739, 0.6643, 0.9122], ["O", 0.4501, 0.0348, 0.6587], ["O", 0.886, 0.9705, 0.7648], ["Al", 0.4612, 0.3476, 0.8642], ["Al", 0.5666, 0.8243, 0.3039], ["O", 0.0821, 0.3545, 0.6114], ["Y", 0.1316, 0.5411, 0.5634], ["O", 0.1204, 0.4584, 0.9736], ["O", 0.0753, 0.4855, 0.3563], ["Y", 0.2979, 0.8655, 0.9336], ["Y", 0.1823, 0.8267, 0.6203], ["Y", 0.0871, 0.6826, 0.2948], ["O", 0.7313, 0.5831, 0.7241], ["O", 0.5828, 0.1497, 0.0735], ["Y", 0.247, 0.1691, 0.1513], ["O", 0.7698, 0.3238, 0.9984], ["O", 0.0552, 0.7187, 0.5263], ["Al", 0.4556, 0.8806, 0.6456], ["Al", 0.8879, 0.5407, 0.7697], ["O", 0.3598, 0.0891, 0.2869], ["O", 0.3795, 0.8138, 0.7602], ["Al", 0.5949, 0.5108, 0.7143], ["Al", 0.8146, 0.5681, 0.0626], ["O", 0.6965, 0.8272, 0.821], ["O", 0.935, 0.9488, 0.1661], ["O", 0.3835, 0.0162, 0.0618], ["O", 0.4625, 0.369, 0.0135], ["O", 0.6031, 0.868, 0.6101], ["O", 0.897, 0.6751, 0.3628], ["O", 0.2632, 0.2121, 0.6706], ["O", 0.0378, 0.164, 0.841], ["Al", 0.7206, 0.8856, 0.5109], ["Al", 0.5473, 0.6542, 0.0963], ["O", 0.1158, 0.8312, 0.8025], ["O", 0.7521, 0.0341, 0.5408], ["O", 0.8327, 0.7113, 0.1417], ["Al", 0.2077, 0.2887, 0.5502], ["Al", 0.5685, 0.5597, 0.4258], ["O", 0.5056, 0.7693, 0.0025], ["Y", 0.6723, 0.0143, 0.7374], ["O", 0.7673, 0.1679, 0.8041], ["O", 0.1612, 0.9741, 0.4942], ["O", 0.5083, 0.7012, 0.4168], ["Al", 0.0965, 0.0753, 0.4047], ["Al", 0.914, 0.1213, 0.7667], ["O", 0.257, 0.3506, 0.1874], ["O", 0.154, 0.8126, 0.1798], ["Al", 0.3674, 0.7627, 0.4072], ["Al", 0.8567, 0.8487, 0.077], ["Al", 0.8156, 0.2746, 0.1349], ["Y", 0.3503, 0.0792, 0.4765], ["O", 0.05, 0.528, 0.7589], ["Al", 0.6141, 0.8584, 0.9453], ["O", 0.4094, 0.8484, 0.2848], ["O", 0.4509, 0.2298, 0.5095], ["Al", 0.4858, 0.0985, 0.9711], ["Al", 0.7609, 0.7331, 0.722], ["Al", 0.8501, 0.1483, 0.5015], ["O", 0.1878, 0.1951, 0.433], ["Al", 0.448, 0.3765, 0.4975], ["O", 0.2167, 0.2242, 0.9705], ["O", 0.4511, 0.1918, 0.8505], ["O", 0.9111, 0.7141, 0.7599], ["O", 0.8979, 0.4916, 0.1669], ["O", 0.7089, 0.835, 0.3692], ["O", 0.8028, 0.7715, 0.5752], ["O", 0.3257, 0.4137, 0.8293], ["O", 0.4882, 0.5918, 0.7787], ["O", 0.7905, 0.1231, 0.1823], ["O", 0.8564, 0.3833, 0.751], ["O", 0.9418, 0.0954, 0.3884], ["O", 0.2545, 0.6644, 0.397], ["O", 0.7346, 0.346, 0.2431], ["Al", 0.3532, 0.6555, 0.7739], ["O", 0.9559, 0.8177, 0.968], ["Y", 0.3095, 0.4947, 0.0188], ["Y", 0.5744, 0.401, 0.1584], ["Y", 0.0697, 0.4153, 0.1535], ["O", 0.2926, 0.4141, 0.5041], ["O", 0.5512, 0.481, 0.5641], ["Y", 0.2959, 0.4948, 0.3056], ["Y", 0.0705, 0.6409, 0.9109], ["O", 0.6215, 0.7245, 0.2079], ["O", 0.66, 0.5506, 0.0641], ["O", 0.1833, 0.5741, 0.1653], ["O", 0.8839, 0.5628, 0.9276], ["O", 0.6054, 0.3765, 0.7986], ["O", 0.484, 0.4441, 0.3577], ["O", 0.439, 0.5605, 0.1538], ["O", 0.9312, 0.1807, 0.628], ["Al", 0.1574, 0.0989, 0.9079], ["Al", 0.9631, 0.8506, 0.8194], ["O", 0.9685, 0.2435, 0.1703], ["O", 0.2562, 0.6477, 0.6561], ["Y", 0.8588, 0.4531, 0.3576], ["O", 0.9134, 0.5221, 0.5615], ["Al", 0.9225, 0.3473, 0.6096], ["O", 0.5483, 0.9852, 0.8881], ["Al", 0.3593, 0.1227, 0.7463], ["Al", 0.9372, 0.098, 0.2289], ["Al", 0.088, 0.9378, 0.1443], ["Al", 0.9095, 0.6743, 0.5176], ["O", 0.1482, 0.9956, 0.0187], ["O", 0.2693, 0.0281, 0.8267], ["O", 0.8388, 0.304, 0.4821], ["O", 0.7046, 0.5705, 0.3624], ["Al", 0.7607, 0.7014, 0.2875], ["Y", 0.145, 0.3483, 0.8195], ["O", 0.1042, 0.0614, 0.2452], ["Al", 0.672, 0.0433, 0.136], ["Al", 0.4274, 0.9822, 0.2077], ["O", 0.7203, 0.9199, 0.0464]]}, "structure_after_r2scan": {"lattice_angstrom": [[11.479, -0.157, 0.126], [-0.157, 11.623, 0.163], [0.126, 0.163, 11.271]], "sites_fractional": [["Al", 0.7425, 0.3104, 0.8548], ["O", 0.3636, 0.8673, 0.5182], ["O", 0.5743, 0.9588, 0.2268], ["O", 0.2693, 0.6675, 0.9083], ["O", 0.4257, 0.0443, 0.6455], ["O", 0.897, 0.9742, 0.773], ["Al", 0.4579, 0.3294, 0.8865], ["Al", 0.565, 0.8184, 0.3024], ["O", 0.0802, 0.3573, 0.6101], ["Y", 0.1308, 0.5465, 0.5619], ["O", 0.1242, 0.4591, 0.9778], ["O", 0.0679, 0.4889, 0.3612], ["Y", 0.2688, 0.869, 0.9261], ["Y", 0.1825, 0.831, 0.6127], ["Y", 0.0873, 0.6837, 0.2915], ["O", 0.7271, 0.5762, 0.7294], ["O", 0.5829, 0.1281, 0.0591], ["Y", 0.3091, 0.2051, 0.1328], ["O", 0.7557, 0.3206, 0.0073], ["O", 0.0566, 0.723, 0.5221], ["Al", 0.451, 0.8969, 0.643], ["Al", 0.8882, 0.534, 0.7586], ["O", 0.3659, 0.08, 0.2706], ["O", 0.3735, 0.8243, 0.7583], ["Al", 0.5861, 0.5088, 0.7259], ["Al", 0.8199, 0.5718, 0.0637], ["O", 0.7096, 0.8209, 0.8183], ["O", 0.9362, 0.9523, 0.1641], ["O", 0.384, 0.9942, 0.0455], ["O", 0.449, 0.3332, 0.0433], ["O", 0.5978, 0.8859, 0.6065], ["O", 0.8973, 0.6803, 0.3655], ["O", 0.2611, 0.2356, 0.683], ["O", 0.0356, 0.1776, 0.8501], ["Al", 0.7183, 0.8868, 0.5067], ["Al", 0.5557, 0.6501, 0.0972], ["O", 0.1144, 0.8267, 0.7973], ["O", 0.7625, 0.0309, 0.5369], ["O", 0.8301, 0.7123, 0.1439], ["Al", 0.2064, 0.2933, 0.5505], ["Al", 0.5685, 0.563, 0.4358], ["O", 0.5191, 0.7588, 0.0002], ["Y", 0.6998, 0.0035, 0.7346], ["O", 0.7693, 0.1649, 0.8126], ["O", 0.1624, 0.978, 0.4837], ["O", 0.5058, 0.6995, 0.4264], ["Al", 0.1006, 0.0823, 0.3949], ["Al", 0.9175, 0.1251, 0.7772], ["O", 0.254, 0.3606, 0.1979], ["O", 0.1555, 0.8239, 0.1837], ["Al", 0.3668, 0.7591, 0.4132], ["Al", 0.8611, 0.8492, 0.0772], ["Al", 0.8068, 0.2707, 0.1427], ["Y", 0.3485, 0.0809, 0.4625], ["O", 0.0518, 0.5231, 0.7583], ["Al", 0.6218, 0.8525, 0.9403], ["O", 0.408, 0.8345, 0.2801], ["O", 0.4406, 0.2359, 0.495], ["Al", 0.4923, 0.0738, 0.9555], ["Al", 0.7633, 0.7223, 0.7239], ["Al", 0.8573, 0.1497, 0.5002], ["O", 0.1897, 0.1982, 0.4368], ["Al", 0.4434, 0.3802, 0.4995], ["O", 0.2161, 0.2224, 0.9738], ["O", 0.4456, 0.1807, 0.8524], ["O", 0.9146, 0.712, 0.7497], ["O", 0.9039, 0.4999, 0.1697], ["O", 0.7079, 0.8347, 0.3655], ["O", 0.7954, 0.7725, 0.5746], ["O", 0.3365, 0.4097, 0.848], ["O", 0.4851, 0.6014, 0.7778], ["O", 0.7861, 0.1184, 0.1857], ["O", 0.8526, 0.3777, 0.7529], ["O", 0.947, 0.101, 0.3854], ["O", 0.2515, 0.6631, 0.3987], ["O", 0.7329, 0.3461, 0.2521], ["Al", 0.3545, 0.6691, 0.7697], ["O", 0.9524, 0.8045, 0.9656], ["Y", 0.3088, 0.5084, 0.0167], ["Y", 0.5794, 0.4043, 0.1667], ["Y", 0.0705, 0.4127, 0.1623], ["O", 0.291, 0.4201, 0.5035], ["O", 0.545, 0.4777, 0.5738], ["Y", 0.3018, 0.5049, 0.3045], ["Y", 0.0668, 0.6341, 0.9056], ["O", 0.6197, 0.7128, 0.2166], ["O", 0.6658, 0.5489, 0.0665], ["O", 0.1867, 0.5793, 0.1643], ["O", 0.8828, 0.5583, 0.9228], ["O", 0.5984, 0.3749, 0.816], ["O", 0.487, 0.4532, 0.3604], ["O", 0.443, 0.5541, 0.1481], ["O", 0.9327, 0.1778, 0.6318], ["Al", 0.1506, 0.103, 0.912], ["Al", 0.963, 0.8457, 0.8172], ["O", 0.9575, 0.2501, 0.1706], ["O", 0.2579, 0.6542, 0.6526], ["Y", 0.8591, 0.4585, 0.3636], ["O", 0.9103, 0.5326, 0.5757], ["Al", 0.9247, 0.3378, 0.6157], ["O", 0.5594, 0.9731, 0.869], ["Al", 0.3488, 0.1299, 0.7417], ["Al", 0.9384, 0.1016, 0.2238], ["Al", 0.092, 0.9488, 0.1491], ["Al", 0.9094, 0.6815, 0.522], ["O", 0.1298, 0.9844, 0.0042], ["O", 0.2529, 0.0349, 0.8191], ["O", 0.8451, 0.304, 0.4855], ["O", 0.7069, 0.5717, 0.3745], ["Al", 0.7606, 0.7019, 0.2926], ["Y", 0.1509, 0.351, 0.8233], ["O", 0.1065, 0.0748, 0.2349], ["Al", 0.6739, 0.0345, 0.1309], ["Al", 0.4224, 0.9659, 0.1964], ["O", 0.7265, 0.9172, 0.0412]]}, "run_times": ["r²SCAN and HSE06 on the channel's crystal in our DFT code (4 atoms): 11 s on 16 vCPUs (Intel Xeon).", "melt and quench of the insulator on the channel with PET-MAD, 10 runs (302 atoms): 1,193 to 2,043 s each on 16 vCPUs (AMD EPYC).", "r²SCAN relaxation of the stack in our DFT code, 10 runs (392 atoms): 319 to 809 s each on 16 vCPUs (AMD EPYC, Intel Xeon).", "melt, quench and vibrations of the glass with PET-MAD, on its energy's gradient, 6 runs (115 atoms): 2,266 to 3,329 s each on 4 vCPUs (AMD EPYC, Intel Xeon).", "r²SCAN relaxation of the glass in our DFT code, 6 runs (115 atoms): 130 to 375 s each on 16 vCPUs (Intel Xeon).", "levels of the glass in our DFT code, once with HSE06 and twice with dielectric-dependent PBE0, 6 runs (115 atoms): 246 to 623 s each on 16 vCPUs (Intel Xeon)."]}